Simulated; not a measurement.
{"formula": "CdZn4S5", "space_group": "P3m1", "property": "point defect", "of": {"defect": "interstitial H"}, "method": {"name": "DD-RSH-CAM supercell at one k-point, with the atoms held where r²SCAN left them after a search in PBEsol, and corrected for its size", "program": "VASP 6.6.1, with our DFT code for the band gap and the permittivities, and pydefect 0.10.1 for the correction", "known_error": "Hydrogen's levels were 0.13 eV from measured ones on average in eight semiconductors."}, "notes": ["Charges from +1 to −1 were calculated, in a supercell of 180 atoms whose images lie 11.6 Å apart. There, at one mean-value k-point, away from Γ, VASP relaxed eleven defect structures with PBEsol, and then, with r²SCAN, the best at each charge that the defect held. A relaxation stops, often at its first step in the second functional, once it is predicted to gain under 4 meV more in the first or 8 meV in the second, and that gain is counted. One that runs out of steps may have up to 50 meV left. The size correction (after Kumagai and Oba) uses a static permittivity of 8.5 to 8.8 by axis.", "VASP then ran DD-RSH-CAM on four of the defect's structures and on the perfect cell, with the atoms held. Those are the states that were stable in r²SCAN or might become so, and the hybrid hasn't tested any other charge. The valence-band top is the perfect cell's highest level, moved by r²SCAN's step from its k-point to the true top, and the gap of 3.1 eV is DD-RSH-CAM's by our DFT code. DD-RSH-CAM's share of exact exchange falls from 100% at short range to 18% at long range, which is the inverse of the crystal's electronic permittivity, and is half way between at 0.4 Å.", "The exact exchange is cut off at 9.6 Å, the radius of a sphere of the supercell's volume, but the nearest images lie only 11.6 Å apart. A bond's or an ion's electrons spread over an Å or two, so they partly exchange with their own copies, which lowers the valence band, and can put a level in DD-RSH-CAM too high in the gap by perhaps 0.2 eV.", "Only its likeliest places were calculated, so a lower one may have been missed.", "The remaining notes are on the crystal's structure and ground state.", "The gap in r²SCAN is typically 20 to 30% too narrow, by our tests."], "caution": "Some of these results are doubtful; see the notes after them.", "values": {"stable_charges": null, "transition_levels": null}, "structure": {"cell": {"a": 3.864, "c": 31.972}, "sites": [["Cd", "1a", 0, 0, 0], ["Cd", "1a", 0, 0, 0.2094], ["Zn", "1a", 0, 0, 0.4092], ["Zn", "1a", 0, 0, 0.6029], ["Zn", "1a", 0, 0, 0.7966], ["Zn", "1b", "1/3", "2/3", 0.1027], ["Zn", "1b", "1/3", "2/3", 0.3123], ["Zn", "1b", "1/3", "2/3", 0.506], ["Zn", "1b", "1/3", "2/3", 0.6998], ["Zn", "1b", "1/3", "2/3", 0.8932], ["S", "1a", 0, 0, 0.0791], ["S", "1a", 0, 0, 0.2885], ["S", "1a", 0, 0, 0.4822], ["S", "1a", 0, 0, 0.676], ["S", "1a", 0, 0, 0.8697], ["S", "1b", "1/3", "2/3", 0.1754], ["S", "1b", "1/3", "2/3", 0.3854], ["S", "1b", "1/3", "2/3", 0.5791], ["S", "1b", "1/3", "2/3", 0.7728], ["S", "1b", "1/3", "2/3", 0.9659]], "relaxed_in": "r²SCAN", "starting_structure": "a calculated one from the Materials Project"}, "ground_state": {"method": "r²SCAN", "program": "our DFT code", "energy_above_hull_meV_per_atom": 23, "magnetic_order": "none"}, "notes_on_the_results": {"notes": ["Its levels in DD-RSH-CAM aren't settled, since the exact exchange reaches too far for a supercell of this shape.", "Counting from the valence-band top, the study from r²SCAN's energies, in HSE06's gap of 2.6 eV, has (+1/−1) at 1.58 eV. That puts (+1/−1) 0.99 eV below HSE06's conduction-band bottom.", "These further numbers aren't settled. By DD-RSH-CAM's own states, at +1, 0 and −1, (+1/−1) lies 0.93 eV below the conduction-band bottom, and the metastable (+1/0) lies 0.27 eV below the conduction-band bottom."]}, "run_times": {"this_property": ["Our DFT code, r²SCAN DFPT permittivity and Born charges with their ground state (20 atoms, 49 k-points, further k-points of its own for the field's response): 84 s on 16 vCPUs (AMD EPYC).", "Our DFT code, RPA@r²SCAN dielectric matrix at one q-point with its ground state (20 atoms, 4 k-points, 1,724 empty bands, 150 eV screening cutoff): 47 s on 16 vCPUs (AMD EPYC).", "Our DFT code, DD-RSH-CAM single point (20 atoms, 36 k-points): 1.7 min on 16 vCPUs (AMD EPYC).", "Our DFT code, r²SCAN single point (20 atoms, 36 k-points): 11 s on 4 vCPUs (Intel Xeon 6975P-C).", "Our DFT code, HSE06 single point (20 atoms, 36 k-points): 73 s on 16 vCPUs (AMD EPYC).", "Our DFT code, r²SCAN single point with band energies (20 atoms, 64 k-points, bands at 4 k-points): 19 s on 4 vCPUs (AMD EPYC).", "Our DFT code, r²SCAN DFPT Γ-point phonons, permittivity and Born charges with their ground state (20 atoms, 49 k-points, further k-points of its own for the field's response): 2.2 min on 16 vCPUs (AMD EPYC).", "pydefect, finite-size charge corrections, 19 runs: 3 to 6 s each on 4 vCPUs, summing to 76 s.", "Its runs, timed or not, include those on the perfect crystal, and the semilocal search for the defect's structures."]}}